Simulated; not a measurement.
{"formula": "Tl3Sr2PaSe6", "space_group": "C2/m", "property": "spin–orbit splittings at the band edges", "method": {"name": "r²SCAN with spin–orbit coupling", "program": "dft", "known_error": "In our tests on 11 semiconductors with no atom heavier than tellurium, r²SCAN's split-off energies were typically 5% under the measured ones (in Carrier and Wei, arXiv:cond-mat/0403409), while its gaps are usually too narrow, and its spin splittings have had only one test against measurement (Sakano et al., arXiv:1205.3005)."}, "notes": ["The bands, and so the gap, were made self-consistent with spin–orbit coupling, with no atom moved.", "The crystal has an inversion, which with time reversal keeps every level twofold, so no band's spins are split.", "Coordinates of k are in the reciprocal axes of the conventional cell.", "The remaining notes are on the crystal's structure and ground state.", "Few compounds of Pa have been made, so a missing competing phase is likelier than usual.", "The gap in r²SCAN+rVV10 is typically 20 to 30% too narrow, by our tests.", "With spin–orbit coupling a gap in r²SCAN+rVV10 is usually too narrow, so it needn't be nearer the real one than the gap without."], "values": {"r²SCAN_gap_without_the_coupling_eV": 1.43, "r²SCAN_gap_with_the_coupling_eV": 1.29, "valence_top_at": "zone-boundary point k = (0, 0, 0.5)", "conduction_bottom_at": "Γ", "valence_spin_splitting_meV": 0, "valence_spin_splitting_coefficient_α_eV_Å": 0, "conduction_spin_splitting_meV": 0, "conduction_spin_splitting_coefficient_α_eV_Å": 0}, "structure": {"cell": {"a": 7.555, "b": 13.004, "c": 7.952, "beta": 108.09}, "sites": [["Tl", "2a", 0, 0, 0], ["Tl", "4g", 0, 0.3299, 0], ["Sr", "4h", 0, 0.1657, 0.5], ["Pa", "2d", 0, 0.5, 0.5], ["Se", "4i", 0.2716, 0, 0.7206], ["Se", "8j", 0.2215, 0.3491, 0.7112]], "relaxed_in": "r²SCAN+rVV10", "starting_structure": "a calculated one from the Alexandria database"}, "ground_state": {"method": "r²SCAN+rVV10", "program": "dft", "energy_above_hull_meV_per_atom": 0, "magnetic_order": "none"}, "notes_on_the_results": {"notes": ["Without the coupling, neither edge is a threefold level that lies clear of the other bands, so no split-off energy is given."]}, "run_times": {"this_property": ["r²SCAN single point, 2 runs (12 atoms): 27 s (3×3×3 k-mesh) and 53 s (96 k-points) on 4 vCPUs (Intel Xeon).", "r²SCAN single point with band energies (12 atoms, 3×3×3 k-mesh, bands at 70 k-points): 12 s on 16 vCPUs (Intel Xeon).", "r²SCAN single point with band energies (12 atoms, 3×3×3 k-mesh, bands at 32 k-points): 24 s on 4 vCPUs (Intel Xeon).", "r²SCAN+SOC single point with band energies (12 atoms, 3×3×3 k-mesh, with a search for the band edges over many further k-points): 12 s on 16 vCPUs (AMD EPYC).", "Together these used 13 vCPU-minutes."]}}